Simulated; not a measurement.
{"material": "amorphous Er₀.₉Si₀.₁O₁.₁₃N₀.₂₈ on GaN", "family": "amorphous insulators on GaN and silicon carbide", "design": {"channel": "GaN", "host": "Er", "guest": "Si", "share": 0.1, "nitrogen": 0.2}, "what": "one periodic stack of partly crystallised Er₀.₉Si₀.₁O₁.₁₃N₀.₂₈ and GaN(0001), with two interfaces", "formula": "Er40Ga120H18N134O56Si4", "method": "Quenched from the melt with the learned potential PET-MAD, and partly relaxed in r²SCAN (our DFT code) with the channel's inner planes held. The barriers use this stack's line-up, HSE06 edges for the channel, and dielectric-dependent PBE0 edges for the vibrating glass. The channel is two mirrored halves, whose backs are capped with hydrogen and face each other across a gap.", "check_against_measurements": {"summary": "Barriers for holes were compared with 18 photoemission values from three groups, mostly of simple oxides on GaN. A change of insulator within one group's values was 0.63 eV off, against 1.03 eV for predicting no change, but among the metal oxides alone it was hardly better than predicting no change. Barriers for electrons failed the same check (1.6 eV off, no better than no change), and oxynitrides, the interface's own dipole and the other properties are unchecked.", "properties": {"barrier for holes": {"bar": "missed, with an error in a change of 0.63 eV, where 0.5 was allowed and predicting no change gives 1.03", "least_change_taken_as_resolved": "0.65 eV"}}, "failed": {"barrier for electrons": "an error in a change of 1.63 eV, against a bar of 0.50 and 1.60 for predicting no change"}}, "known_limit": "Against 12 measured cases on GaN and SiC, ten of this method's conduction edges were within about 0.8 eV, as often high as low. MgO's was about 3 eV too low, and that of an oxide of Al and Ti 1.5 eV too high. So a change in the barrier for electrons between insulators was no better than predicting none. Where our DFT code holds a lanthanide's 4f shell in the core, it uses pslibrary's PAW files with an added f projector. That projector was set by agreement with VASP, so a repeat in VASP isn't wholly independent.", "caveats": ["The learned potential treated Er as Y. DFT has Er with its 4f shell in the core, so the edges leave out any 4f levels.", "By our own rule, a cell is partly crystallised if its cations' strongest Bragg peak is over half a perfect crystal's. Glassy ones have 0.15 to 0.4 of it, and some lie between.", "The hybrid's gaps of these glasses can miss those of real films by about 2 eV either way. Silica's is 9.9 eV against a measured 8.9 (Afanas'ev and Stesmans, 2000), and MgO's barriers on GaN are 2.3 eV for holes and 0.1 for electrons, against a measured 1.2 and 2.8 (Supardan and colleagues, 2019)."], "quench_ps": 13.8, "partly_crystallised": true, "strongest_bragg_peak_of_the_cations": 0.536, "barriers_ev": {"electrons": 2.052, "holes": -1.016}, "r2scan_gap_at_one_k_point_ev": 0.106, "largest_force_left_ev_angstrom": 0.646, "structure_from_learned_potential": {"lattice_angstrom": [[9.567, 5.524, 0.0], [-9.567, 5.524, 0.0], [0.0, 0.0, 47.613]], "sites_fractional": [["Ga", 0.9955, 0.4969, 0.5906], ["Ga", 0.1664, 0.834, 0.5908], ["Ga", 0.998, 0.0032, 0.578], ["Ga", 0.1572, 0.3297, 0.5877], ["Ga", 0.3318, 0.6682, 0.5821], ["Ga", 0.3218, 0.1604, 0.5908], ["Ga", 0.4986, 0.5035, 0.5918], ["Ga", 0.6637, 0.8363, 0.5936], ["Ga", 0.5002, 0.0076, 0.5903], ["Ga", 0.6646, 0.336, 0.5825], ["Ga", 0.8345, 0.6808, 0.5908], ["Ga", 0.8315, 0.1687, 0.5911], ["N", 0.162, 0.6655, 0.5764], ["N", 0.3306, 0.9998, 0.5763], ["N", 0.167, 0.1698, 0.5731], ["N", 0.3305, 0.4989, 0.5763], ["N", 0.5, 0.8381, 0.5769], ["N", 0.4929, 0.332, 0.5778], ["N", 0.6634, 0.6703, 0.5774], ["N", 0.827, 0.9993, 0.5761], ["N", 0.6668, 0.1698, 0.5752], ["N", 0.8319, 0.5084, 0.5773], ["N", 0.0031, 0.8361, 0.5747], ["N", 0.9932, 0.3337, 0.5751], ["Ga", 0.1645, 0.6665, 0.5342], ["Ga", 0.333, 1.0, 0.5352], ["Ga", 0.1695, 0.1693, 0.5326], ["Ga", 0.3334, 0.4985, 0.5341], ["Ga", 0.5022, 0.8358, 0.5346], ["Ga", 0.4974, 0.3331, 0.5347], ["Ga", 0.6662, 0.6675, 0.5358], ["Ga", 0.829, 0.9997, 0.5339], ["Ga", 0.6669, 0.1657, 0.534], ["Ga", 0.8349, 0.5025, 0.5345], ["Ga", 0.0006, 0.8309, 0.5333], ["Ga", 0.9986, 0.3332, 0.5346], ["N", 0.0, 0.5, 0.5213], ["N", 0.1667, 0.8333, 0.5213], ["N", 0.0, 0.0, 0.5213], ["N", 0.1667, 0.3333, 0.5213], ["N", 0.3333, 0.6667, 0.5213], ["N", 0.3333, 0.1667, 0.5213], ["N", 0.5, 0.5, 0.5213], ["N", 0.6667, 0.8333, 0.5213], ["N", 0.5, 0.0, 0.5213], ["N", 0.6667, 0.3333, 0.5213], ["N", 0.8333, 0.6667, 0.5213], ["N", 0.8333, 0.1667, 0.5213], ["Ga", 0.0, 0.5, 0.4802], ["Ga", 0.1667, 0.8333, 0.4802], ["Ga", 0.0, 0.0, 0.4802], ["Ga", 0.1667, 0.3333, 0.4802], ["Ga", 0.3333, 0.6667, 0.4802], ["Ga", 0.3333, 0.1667, 0.4802], ["Ga", 0.5, 0.5, 0.4802], ["Ga", 0.6667, 0.8333, 0.4802], ["Ga", 0.5, 0.0, 0.4802], ["Ga", 0.6667, 0.3333, 0.4802], ["Ga", 0.8333, 0.6667, 0.4802], ["Ga", 0.8333, 0.1667, 0.4802], ["N", 0.1667, 0.6667, 0.4667], ["N", 0.3333, 1.0, 0.4667], ["N", 0.1667, 0.1667, 0.4667], ["N", 0.3333, 0.5, 0.4667], ["N", 0.5, 0.8333, 0.4667], ["N", 0.5, 0.3333, 0.4667], ["N", 0.6667, 0.6667, 0.4667], ["N", 0.8333, 1.0, 0.4667], ["N", 0.6667, 0.1667, 0.4667], ["N", 0.8333, 0.5, 0.4667], ["N", 0.0, 0.8333, 0.4667], ["N", 1.0, 0.3333, 0.4667], ["Ga", 0.1667, 0.6667, 0.4256], ["Ga", 0.3333, 1.0, 0.4256], ["Ga", 0.1667, 0.1667, 0.4256], ["Ga", 0.3333, 0.5, 0.4256], ["Ga", 0.5, 0.8333, 0.4256], ["Ga", 0.5, 0.3333, 0.4256], ["Ga", 0.6667, 0.6667, 0.4256], ["Ga", 0.8333, 1.0, 0.4256], ["Ga", 0.6667, 0.1667, 0.4256], ["Ga", 0.8333, 0.5, 0.4256], ["Ga", 0.0, 0.8333, 0.4256], ["Ga", 1.0, 0.3333, 0.4256], ["N", 0.0, 0.5, 0.4122], ["N", 0.1667, 0.8333, 0.4122], ["N", 0.0, 0.0, 0.4122], ["N", 0.1667, 0.3333, 0.4122], ["N", 0.3333, 0.6667, 0.4122], ["N", 0.3333, 0.1667, 0.4122], ["N", 0.5, 0.5, 0.4122], ["N", 0.6667, 0.8333, 0.4122], ["N", 0.5, 0.0, 0.4122], ["N", 0.6667, 0.3333, 0.4122], ["N", 0.8333, 0.6667, 0.4122], ["N", 0.8333, 0.1667, 0.4122], ["Ga", 0.0, 0.5, 0.3711], ["Ga", 0.1667, 0.8333, 0.3711], ["Ga", 0.0, 0.0, 0.3711], ["Ga", 0.1667, 0.3333, 0.3711], ["Ga", 0.3333, 0.6667, 0.3711], ["Ga", 0.3333, 0.1667, 0.3711], ["Ga", 0.5, 0.5, 0.3711], ["Ga", 0.6667, 0.8333, 0.3711], ["Ga", 0.5, 0.0, 0.3711], ["Ga", 0.6667, 0.3333, 0.3711], ["Ga", 0.8333, 0.6667, 0.3711], ["Ga", 0.8333, 0.1667, 0.3711], ["N", 0.1667, 0.6667, 0.3577], ["N", 0.3333, 1.0, 0.3577], ["N", 0.1667, 0.1667, 0.3577], ["N", 0.3333, 0.5, 0.3577], ["N", 0.5, 0.8333, 0.3577], ["N", 0.5, 0.3333, 0.3577], ["N", 0.6667, 0.6667, 0.3577], ["N", 0.8333, 1.0, 0.3577], ["N", 0.6667, 0.1667, 0.3577], ["N", 0.8333, 0.5, 0.3577], ["N", 0.0, 0.8333, 0.3577], ["N", 1.0, 0.3333, 0.3577], ["H", 0.3333, 1.0, 0.3362], ["H", 0.1667, 0.1667, 0.3362], ["H", 0.3333, 0.5, 0.3362], ["H", 0.5, 0.8333, 0.3362], ["H", 0.6667, 0.6667, 0.3362], ["H", 0.6667, 0.1667, 0.3362], ["H", 0.8333, 0.5, 0.3362], ["H", 0.0, 0.8333, 0.3362], ["H", 1.0, 0.3333, 0.3362], ["Ga", 0.0036, 0.5009, 0.0084], ["Ga", 0.1715, 0.8306, 0.0009], ["Ga", 0.0141, 0.0056, 0.0002], ["Ga", 0.1605, 0.3308, 0.9999], ["Ga", 0.3407, 0.6667, 0.9951], ["Ga", 0.3361, 0.1698, 0.9994], ["Ga", 0.4994, 0.4991, 0.002], ["Ga", 0.6686, 0.8371, 0.0077], ["Ga", 0.5023, 0.0076, 0.999], ["Ga", 0.6677, 0.3345, 0.0002], ["Ga", 0.8354, 0.6687, 0.0033], ["Ga", 0.8302, 0.1681, 0.9985], ["N", 0.1751, 0.6654, 0.0135], ["N", 0.3336, 0.0015, 0.0131], ["N", 0.1711, 0.1714, 0.0138], ["N", 0.3316, 0.4991, 0.012], ["N", 0.5002, 0.837, 0.0125], ["N", 0.503, 0.3343, 0.0134], ["N", 0.6677, 0.6686, 0.0147], ["N", 0.8414, 0.0036, 0.0116], ["N", 0.668, 0.1702, 0.0134], ["N", 0.8343, 0.5006, 0.014], ["N", 0.0038, 0.8349, 0.0131], ["N", 0.9944, 0.3295, 0.0145], ["Ga", 0.1701, 0.6685, 0.0554], ["Ga", 0.3339, 0.0011, 0.0545], ["Ga", 0.1682, 0.1678, 0.0549], ["Ga", 0.3324, 0.5003, 0.0541], ["Ga", 0.4973, 0.8337, 0.0549], ["Ga", 0.4998, 0.3324, 0.0549], ["Ga", 0.6662, 0.6655, 0.0564], ["Ga", 0.8365, 0.0026, 0.0553], ["Ga", 0.6666, 0.1669, 0.0546], ["Ga", 0.8317, 0.499, 0.0561], ["Ga", 0.0014, 0.8344, 0.0551], ["Ga", 0.9994, 0.331, 0.0559], ["N", 0.0, 0.5, 0.068], ["N", 0.1667, 0.8333, 0.068], ["N", 0.0, 0.0, 0.068], ["N", 0.1667, 0.3333, 0.068], ["N", 0.3333, 0.6667, 0.068], ["N", 0.3333, 0.1667, 0.068], ["N", 0.5, 0.5, 0.068], ["N", 0.6667, 0.8333, 0.068], ["N", 0.5, 0.0, 0.068], ["N", 0.6667, 0.3333, 0.068], ["N", 0.8333, 0.6667, 0.068], ["N", 0.8333, 0.1667, 0.068], ["Ga", 0.0, 0.5, 0.1091], ["Ga", 0.1667, 0.8333, 0.1091], ["Ga", 0.0, 0.0, 0.1091], ["Ga", 0.1667, 0.3333, 0.1091], ["Ga", 0.3333, 0.6667, 0.1091], ["Ga", 0.3333, 0.1667, 0.1091], ["Ga", 0.5, 0.5, 0.1091], ["Ga", 0.6667, 0.8333, 0.1091], ["Ga", 0.5, 0.0, 0.1091], ["Ga", 0.6667, 0.3333, 0.1091], ["Ga", 0.8333, 0.6667, 0.1091], ["Ga", 0.8333, 0.1667, 0.1091], ["N", 0.1667, 0.6667, 0.1225], ["N", 0.3333, 1.0, 0.1225], ["N", 0.1667, 0.1667, 0.1225], ["N", 0.3333, 0.5, 0.1225], ["N", 0.5, 0.8333, 0.1225], ["N", 0.5, 0.3333, 0.1225], ["N", 0.6667, 0.6667, 0.1225], ["N", 0.8333, 1.0, 0.1225], ["N", 0.6667, 0.1667, 0.1225], ["N", 0.8333, 0.5, 0.1225], ["N", 0.0, 0.8333, 0.1225], ["N", 1.0, 0.3333, 0.1225], ["Ga", 0.1667, 0.6667, 0.1636], ["Ga", 0.3333, 1.0, 0.1636], ["Ga", 0.1667, 0.1667, 0.1636], ["Ga", 0.3333, 0.5, 0.1636], ["Ga", 0.5, 0.8333, 0.1636], ["Ga", 0.5, 0.3333, 0.1636], ["Ga", 0.6667, 0.6667, 0.1636], ["Ga", 0.8333, 1.0, 0.1636], ["Ga", 0.6667, 0.1667, 0.1636], ["Ga", 0.8333, 0.5, 0.1636], ["Ga", 0.0, 0.8333, 0.1636], ["Ga", 1.0, 0.3333, 0.1636], ["N", 0.0, 0.5, 0.1771], ["N", 0.1667, 0.8333, 0.1771], ["N", 0.0, 0.0, 0.1771], ["N", 0.1667, 0.3333, 0.1771], ["N", 0.3333, 0.6667, 0.1771], ["N", 0.3333, 0.1667, 0.1771], ["N", 0.5, 0.5, 0.1771], ["N", 0.6667, 0.8333, 0.1771], ["N", 0.5, 0.0, 0.1771], ["N", 0.6667, 0.3333, 0.1771], ["N", 0.8333, 0.6667, 0.1771], ["N", 0.8333, 0.1667, 0.1771], ["Ga", 0.0, 0.5, 0.2182], ["Ga", 0.1667, 0.8333, 0.2182], ["Ga", 0.0, 0.0, 0.2182], ["Ga", 0.1667, 0.3333, 0.2182], ["Ga", 0.3333, 0.6667, 0.2182], ["Ga", 0.3333, 0.1667, 0.2182], ["Ga", 0.5, 0.5, 0.2182], ["Ga", 0.6667, 0.8333, 0.2182], ["Ga", 0.5, 0.0, 0.2182], ["Ga", 0.6667, 0.3333, 0.2182], ["Ga", 0.8333, 0.6667, 0.2182], ["Ga", 0.8333, 0.1667, 0.2182], ["N", 0.1667, 0.6667, 0.2316], ["N", 0.3333, 1.0, 0.2316], ["N", 0.1667, 0.1667, 0.2316], ["N", 0.3333, 0.5, 0.2316], ["N", 0.5, 0.8333, 0.2316], ["N", 0.5, 0.3333, 0.2316], ["N", 0.6667, 0.6667, 0.2316], ["N", 0.8333, 1.0, 0.2316], ["N", 0.6667, 0.1667, 0.2316], ["N", 0.8333, 0.5, 0.2316], ["N", 0.0, 0.8333, 0.2316], ["N", 1.0, 0.3333, 0.2316], ["H", 0.3333, 1.0, 0.2531], ["H", 0.1667, 0.1667, 0.2531], ["H", 0.3333, 0.5, 0.2531], ["H", 0.5, 0.8333, 0.2531], ["H", 0.6667, 0.6667, 0.2531], ["H", 0.6667, 0.1667, 0.2531], ["H", 0.8333, 0.5, 0.2531], ["H", 0.0, 0.8333, 0.2531], ["H", 1.0, 0.3333, 0.2531], ["Er", 0.9466, 0.1227, 0.9342], ["Er", 0.6392, 0.3426, 0.6946], ["O", 0.816, 0.1549, 0.6286], ["O", 0.5401, 0.603, 0.7696], ["Er", 0.0066, 0.8084, 0.9374], ["O", 0.2674, 0.1302, 0.628], ["O", 0.7751, 0.4284, 0.7333], ["O", 0.1464, 0.3431, 0.792], ["Er", 0.2146, 0.4635, 0.9317], ["Er", 0.9863, 0.3097, 0.6557], ["Er", 0.7863, 0.6947, 0.8821], ["O", 0.5842, 0.9346, 0.752], ["Er", 0.2747, 0.1327, 0.7145], ["Er", 0.1498, 0.866, 0.7829], ["Er", 0.761, 0.5706, 0.7642], ["N", 0.4885, 0.3374, 0.8083], ["N", 0.9779, 0.6074, 0.7813], ["O", 0.0741, 0.4945, 0.9044], ["Er", 0.0354, 0.9895, 0.6453], ["O", 0.6619, 0.2073, 0.7907], ["O", 0.0081, 0.0283, 0.7238], ["O", 0.5306, 0.2409, 0.8885], ["N", 0.1925, 0.9238, 0.7399], ["O", 0.277, 0.1366, 0.8598], ["Er", 0.028, 0.5306, 0.7375], ["O", 0.8553, 0.3624, 0.8357], ["O", 0.2179, 0.9942, 0.9194], ["O", 0.3379, 0.1934, 0.9609], ["Si", 0.1076, 0.645, 0.8881], ["N", 0.3696, 0.466, 0.8469], ["Si", 0.6797, 0.5123, 0.9506], ["O", 0.9883, 0.6818, 0.9007], ["Er", 0.3339, 0.653, 0.6895], ["O", 0.9836, 0.4844, 0.629], ["O", 0.7899, 0.6961, 0.8048], ["N", 0.2759, 0.6299, 0.7352], ["O", 0.2091, 0.452, 0.6708], ["N", 0.3683, 0.6724, 0.9554], ["O", 0.9547, 0.8238, 0.8531], ["Er", 0.6354, 0.7777, 0.7338], ["O", 0.869, 0.8636, 0.6806], ["Er", 0.4606, 0.1806, 0.7736], ["Er", 0.5649, 0.5669, 0.8176], ["Er", 0.4065, 0.6691, 0.8669], ["N", 0.4274, 0.892, 0.6841], ["N", 0.2778, 0.7701, 0.891], ["O", 0.706, 0.5238, 0.8512], ["Er", 0.5902, 0.9755, 0.7988], ["O", 0.8215, 0.6497, 0.9637], ["O", 0.5046, 0.0322, 0.9609], ["Er", 0.7254, 0.1602, 0.731], ["Er", 0.8849, 0.9265, 0.8163], ["N", 0.5034, 0.1526, 0.7288], ["O", 0.8107, 0.7407, 0.7382], ["Er", 0.5554, 0.686, 0.9317], ["O", 0.6563, 0.8422, 0.632], ["O", 0.2751, 0.2711, 0.7473], ["O", 0.5394, 0.9897, 0.9055], ["Er", 0.0077, 0.3471, 0.8661], ["Er", 0.918, 0.6083, 0.828], ["Er", 0.3936, 0.0206, 0.876], ["Er", 0.3144, 0.4791, 0.76], ["O", 0.3793, 0.9608, 0.7875], ["O", 0.9469, 0.3029, 0.7475], ["O", 0.7516, 0.5382, 0.6704], ["N", 0.2298, 0.3991, 0.8581], ["O", 0.5098, 0.0347, 0.628], ["N", 0.0181, 0.1397, 0.673], ["Si", 0.212, 0.1185, 0.9387], ["Er", 0.6601, 0.1795, 0.9296], ["O", 0.8368, 0.1813, 0.9014], ["O", 0.5462, 0.5207, 0.9636], ["O", 0.7636, 0.9986, 0.7061], ["O", 0.0723, 0.5903, 0.8557], ["O", 0.414, 0.2589, 0.68], ["Si", 0.9155, 0.0194, 0.6961], ["Er", 0.0446, 0.1439, 0.7638], ["O", 0.9231, 0.0808, 0.856], ["O", 0.4006, 0.5335, 0.9062], ["O", 0.904, 0.9063, 0.9118], ["O", 0.1257, 0.2831, 0.6241], ["Er", 0.6967, 0.9943, 0.8719], ["N", 0.1778, 0.2154, 0.9153], ["Er", 0.6269, 0.2908, 0.8383], ["O", 0.1508, 0.9634, 0.6794], ["Er", 0.3316, 0.9844, 0.6553], ["O", 0.8664, 0.7423, 0.6279], ["O", 0.5743, 0.8044, 0.8339], ["O", 0.061, 0.0208, 0.9599], ["Er", 0.3479, 0.8545, 0.9364], ["O", 0.5634, 0.0603, 0.8464], ["Er", 0.0644, 0.0251, 0.8773], ["Er", 0.3845, 0.3373, 0.8864], ["O", 0.8007, 0.1485, 0.9604], ["O", 0.1021, 0.3097, 0.9632], ["Er", 0.2518, 0.2524, 0.8207], ["O", 0.0398, 0.6437, 0.6968], ["N", 0.8328, 0.069, 0.7916], ["O", 0.1549, 0.8226, 0.6295], ["O", 0.5409, 0.6686, 0.6945], ["Er", 0.3057, 0.3383, 0.6525], ["Er", 0.3845, 0.9024, 0.7319], ["Er", 0.9653, 0.6359, 0.6535], ["O", 0.6269, 0.776, 0.8894], ["Er", 0.0035, 0.8144, 0.713], ["O", 0.6736, 0.555, 0.9186], ["Er", 0.6699, 0.6743, 0.6577], ["Er", 0.8979, 0.2943, 0.7936], ["N", 0.1004, 0.0348, 0.7981], ["Er", 0.6467, 0.0101, 0.6594], ["O", 0.4913, 0.5052, 0.6303], ["O", 0.6793, 0.3695, 0.9593], ["O", 0.7519, 0.2282, 0.6844], ["O", 0.1627, 0.801, 0.9629]]}, "structure_after_r2scan": {"lattice_angstrom": [[9.567, 5.524, 0.0], [-9.567, 5.524, 0.0], [0.0, 0.0, 47.613]], "sites_fractional": [["Ga", 0.9957, 0.493, 0.5924], ["Ga", 0.1659, 0.8315, 0.5927], ["Ga", 0.9981, 0.003, 0.5811], ["Ga", 0.1584, 0.3302, 0.5882], ["Ga", 0.3319, 0.6668, 0.584], ["Ga", 0.3184, 0.1556, 0.5915], ["Ga", 0.4965, 0.4996, 0.5928], ["Ga", 0.663, 0.8319, 0.5948], ["Ga", 0.4987, 0.0039, 0.5918], ["Ga", 0.663, 0.3323, 0.5844], ["Ga", 0.8329, 0.675, 0.5915], ["Ga", 0.829, 0.1666, 0.592], ["N", 0.1613, 0.6633, 0.5771], ["N", 0.3293, 0.9963, 0.5768], ["N", 0.1655, 0.1686, 0.5735], ["N", 0.3315, 0.4988, 0.5762], ["N", 0.5004, 0.8359, 0.5773], ["N", 0.4914, 0.3284, 0.578], ["N", 0.6625, 0.6664, 0.5778], ["N", 0.8263, 0.9971, 0.5768], ["N", 0.6639, 0.1665, 0.5756], ["N", 0.8316, 0.504, 0.5777], ["N", 0.0018, 0.8348, 0.5758], ["N", 0.9923, 0.3312, 0.5755], ["Ga", 0.1644, 0.6663, 0.5352], ["Ga", 0.3329, 0.9994, 0.536], ["Ga", 0.1685, 0.1685, 0.5334], ["Ga", 0.3336, 0.4988, 0.5347], ["Ga", 0.5022, 0.8356, 0.5354], ["Ga", 0.4971, 0.3326, 0.5355], ["Ga", 0.6659, 0.667, 0.5364], ["Ga", 0.8297, 0.9996, 0.535], ["Ga", 0.6664, 0.1654, 0.5347], ["Ga", 0.8346, 0.5019, 0.5354], ["Ga", 0.0008, 0.8318, 0.5345], ["Ga", 0.9983, 0.333, 0.5352], ["N", 0.0, 0.5, 0.5213], ["N", 0.1667, 0.8333, 0.5213], ["N", 0.0, 0.0, 0.5213], ["N", 0.1667, 0.3333, 0.5213], ["N", 0.3333, 0.6667, 0.5213], ["N", 0.3333, 0.1667, 0.5213], ["N", 0.5, 0.5, 0.5213], ["N", 0.6667, 0.8333, 0.5213], ["N", 0.5, 0.0, 0.5213], ["N", 0.6667, 0.3333, 0.5213], ["N", 0.8333, 0.6667, 0.5213], ["N", 0.8333, 0.1667, 0.5213], ["Ga", 0.0, 0.5, 0.4802], ["Ga", 0.1667, 0.8333, 0.4802], ["Ga", 0.0, 0.0, 0.4802], ["Ga", 0.1667, 0.3333, 0.4802], ["Ga", 0.3333, 0.6667, 0.4802], ["Ga", 0.3333, 0.1667, 0.4802], ["Ga", 0.5, 0.5, 0.4802], ["Ga", 0.6667, 0.8333, 0.4802], ["Ga", 0.5, 0.0, 0.4802], ["Ga", 0.6667, 0.3333, 0.4802], ["Ga", 0.8333, 0.6667, 0.4802], ["Ga", 0.8333, 0.1667, 0.4802], ["N", 0.1667, 0.6667, 0.4667], ["N", 0.3333, 1.0, 0.4667], ["N", 0.1667, 0.1667, 0.4667], ["N", 0.3333, 0.5, 0.4667], ["N", 0.5, 0.8333, 0.4667], ["N", 0.5, 0.3333, 0.4667], ["N", 0.6667, 0.6667, 0.4667], ["N", 0.8333, 1.0, 0.4667], ["N", 0.6667, 0.1667, 0.4667], ["N", 0.8333, 0.5, 0.4667], ["N", 0.0, 0.8333, 0.4667], ["N", 1.0, 0.3333, 0.4667], ["Ga", 0.1667, 0.6667, 0.4256], ["Ga", 0.3333, 1.0, 0.4256], ["Ga", 0.1667, 0.1667, 0.4256], ["Ga", 0.3333, 0.5, 0.4256], ["Ga", 0.5, 0.8333, 0.4256], ["Ga", 0.5, 0.3333, 0.4256], ["Ga", 0.6667, 0.6667, 0.4256], ["Ga", 0.8333, 1.0, 0.4256], ["Ga", 0.6667, 0.1667, 0.4256], ["Ga", 0.8333, 0.5, 0.4256], ["Ga", 0.0, 0.8333, 0.4256], ["Ga", 1.0, 0.3333, 0.4256], ["N", 0.0, 0.5, 0.4122], ["N", 0.1667, 0.8333, 0.4122], ["N", 0.0, 0.0, 0.4122], ["N", 0.1667, 0.3333, 0.4122], ["N", 0.3333, 0.6667, 0.4122], ["N", 0.3333, 0.1667, 0.4122], ["N", 0.5, 0.5, 0.4122], ["N", 0.6667, 0.8333, 0.4122], ["N", 0.5, 0.0, 0.4122], ["N", 0.6667, 0.3333, 0.4122], ["N", 0.8333, 0.6667, 0.4122], ["N", 0.8333, 0.1667, 0.4122], ["Ga", 0.0, 0.5, 0.3711], ["Ga", 0.1667, 0.8333, 0.3711], ["Ga", 0.0, 0.0, 0.3711], ["Ga", 0.1667, 0.3333, 0.3711], ["Ga", 0.3333, 0.6667, 0.3711], ["Ga", 0.3333, 0.1667, 0.3711], ["Ga", 0.5, 0.5, 0.3711], ["Ga", 0.6667, 0.8333, 0.3711], ["Ga", 0.5, 0.0, 0.3711], ["Ga", 0.6667, 0.3333, 0.3711], ["Ga", 0.8333, 0.6667, 0.3711], ["Ga", 0.8333, 0.1667, 0.3711], ["N", 0.1667, 0.6667, 0.3577], ["N", 0.3333, 1.0, 0.3577], ["N", 0.1667, 0.1667, 0.3577], ["N", 0.3333, 0.5, 0.3577], ["N", 0.5, 0.8333, 0.3577], ["N", 0.5, 0.3333, 0.3577], ["N", 0.6667, 0.6667, 0.3577], ["N", 0.8333, 1.0, 0.3577], ["N", 0.6667, 0.1667, 0.3577], ["N", 0.8333, 0.5, 0.3577], ["N", 0.0, 0.8333, 0.3577], ["N", 1.0, 0.3333, 0.3577], ["H", 0.3333, 1.0, 0.3362], ["H", 0.1667, 0.1667, 0.3362], ["H", 0.3333, 0.5, 0.3362], ["H", 0.5, 0.8333, 0.3362], ["H", 0.6667, 0.6667, 0.3362], ["H", 0.6667, 0.1667, 0.3362], ["H", 0.8333, 0.5, 0.3362], ["H", 0.0, 0.8333, 0.3362], ["H", 1.0, 0.3333, 0.3362], ["Ga", 0.0048, 0.5011, 0.0066], ["Ga", 0.1723, 0.8301, 0.9998], ["Ga", 0.011, 0.0047, 0.9995], ["Ga", 0.1629, 0.3306, 0.9988], ["Ga", 0.3462, 0.6688, 0.9939], ["Ga", 0.3369, 0.1686, 0.9984], ["Ga", 0.5055, 0.5018, 0.0013], ["Ga", 0.6739, 0.8359, 0.9934], ["Ga", 0.5032, 0.0009, 0.9986], ["Ga", 0.6689, 0.3323, 0.9997], ["Ga", 0.8341, 0.6679, 0.0029], ["Ga", 0.8325, 0.1649, 0.9984], ["N", 0.1755, 0.6652, 0.0131], ["N", 0.3349, 0.0012, 0.0126], ["N", 0.1726, 0.1702, 0.0133], ["N", 0.3345, 0.4984, 0.0115], ["N", 0.5032, 0.835, 0.0119], ["N", 0.5037, 0.3323, 0.013], ["N", 0.6695, 0.6673, 0.0146], ["N", 0.8431, 0.0041, 0.012], ["N", 0.6688, 0.1683, 0.013], ["N", 0.8351, 0.4988, 0.014], ["N", 0.005, 0.8343, 0.0127], ["N", 0.9976, 0.331, 0.0141], ["Ga", 0.1709, 0.6685, 0.0545], ["Ga", 0.3346, 0.001, 0.0537], ["Ga", 0.1676, 0.1672, 0.0541], ["Ga", 0.3331, 0.5007, 0.0532], ["Ga", 0.5006, 0.8331, 0.0527], ["Ga", 0.4999, 0.3329, 0.0542], ["Ga", 0.6663, 0.6681, 0.0546], ["Ga", 0.8336, 0.9993, 0.0532], ["Ga", 0.6667, 0.1663, 0.054], ["Ga", 0.8319, 0.4993, 0.0554], ["Ga", 0.0013, 0.8346, 0.0543], ["Ga", 0.9992, 0.3306, 0.055], ["N", 0.0, 0.5, 0.068], ["N", 0.1667, 0.8333, 0.068], ["N", 0.0, 0.0, 0.068], ["N", 0.1667, 0.3333, 0.068], ["N", 0.3333, 0.6667, 0.068], ["N", 0.3333, 0.1667, 0.068], ["N", 0.5, 0.5, 0.068], ["N", 0.6667, 0.8333, 0.068], ["N", 0.5, 0.0, 0.068], ["N", 0.6667, 0.3333, 0.068], ["N", 0.8333, 0.6667, 0.068], ["N", 0.8333, 0.1667, 0.068], ["Ga", 0.0, 0.5, 0.1091], ["Ga", 0.1667, 0.8333, 0.1091], ["Ga", 0.0, 0.0, 0.1091], ["Ga", 0.1667, 0.3333, 0.1091], ["Ga", 0.3333, 0.6667, 0.1091], ["Ga", 0.3333, 0.1667, 0.1091], ["Ga", 0.5, 0.5, 0.1091], ["Ga", 0.6667, 0.8333, 0.1091], ["Ga", 0.5, 0.0, 0.1091], ["Ga", 0.6667, 0.3333, 0.1091], ["Ga", 0.8333, 0.6667, 0.1091], ["Ga", 0.8333, 0.1667, 0.1091], ["N", 0.1667, 0.6667, 0.1225], ["N", 0.3333, 1.0, 0.1225], ["N", 0.1667, 0.1667, 0.1225], ["N", 0.3333, 0.5, 0.1225], ["N", 0.5, 0.8333, 0.1225], ["N", 0.5, 0.3333, 0.1225], ["N", 0.6667, 0.6667, 0.1225], ["N", 0.8333, 1.0, 0.1225], ["N", 0.6667, 0.1667, 0.1225], ["N", 0.8333, 0.5, 0.1225], ["N", 0.0, 0.8333, 0.1225], ["N", 1.0, 0.3333, 0.1225], ["Ga", 0.1667, 0.6667, 0.1636], ["Ga", 0.3333, 1.0, 0.1636], ["Ga", 0.1667, 0.1667, 0.1636], ["Ga", 0.3333, 0.5, 0.1636], ["Ga", 0.5, 0.8333, 0.1636], ["Ga", 0.5, 0.3333, 0.1636], ["Ga", 0.6667, 0.6667, 0.1636], ["Ga", 0.8333, 1.0, 0.1636], ["Ga", 0.6667, 0.1667, 0.1636], ["Ga", 0.8333, 0.5, 0.1636], ["Ga", 0.0, 0.8333, 0.1636], ["Ga", 1.0, 0.3333, 0.1636], ["N", 0.0, 0.5, 0.1771], ["N", 0.1667, 0.8333, 0.1771], ["N", 0.0, 0.0, 0.1771], ["N", 0.1667, 0.3333, 0.1771], ["N", 0.3333, 0.6667, 0.1771], ["N", 0.3333, 0.1667, 0.1771], ["N", 0.5, 0.5, 0.1771], ["N", 0.6667, 0.8333, 0.1771], ["N", 0.5, 0.0, 0.1771], ["N", 0.6667, 0.3333, 0.1771], ["N", 0.8333, 0.6667, 0.1771], ["N", 0.8333, 0.1667, 0.1771], ["Ga", 0.0, 0.5, 0.2182], ["Ga", 0.1667, 0.8333, 0.2182], ["Ga", 0.0, 0.0, 0.2182], ["Ga", 0.1667, 0.3333, 0.2182], ["Ga", 0.3333, 0.6667, 0.2182], ["Ga", 0.3333, 0.1667, 0.2182], ["Ga", 0.5, 0.5, 0.2182], ["Ga", 0.6667, 0.8333, 0.2182], ["Ga", 0.5, 0.0, 0.2182], ["Ga", 0.6667, 0.3333, 0.2182], ["Ga", 0.8333, 0.6667, 0.2182], ["Ga", 0.8333, 0.1667, 0.2182], ["N", 0.1667, 0.6667, 0.2316], ["N", 0.3333, 1.0, 0.2316], ["N", 0.1667, 0.1667, 0.2316], ["N", 0.3333, 0.5, 0.2316], ["N", 0.5, 0.8333, 0.2316], ["N", 0.5, 0.3333, 0.2316], ["N", 0.6667, 0.6667, 0.2316], ["N", 0.8333, 1.0, 0.2316], ["N", 0.6667, 0.1667, 0.2316], ["N", 0.8333, 0.5, 0.2316], ["N", 0.0, 0.8333, 0.2316], ["N", 1.0, 0.3333, 0.2316], ["H", 0.3333, 1.0, 0.2531], ["H", 0.1667, 0.1667, 0.2531], ["H", 0.3333, 0.5, 0.2531], ["H", 0.5, 0.8333, 0.2531], ["H", 0.6667, 0.6667, 0.2531], ["H", 0.6667, 0.1667, 0.2531], ["H", 0.8333, 0.5, 0.2531], ["H", 0.0, 0.8333, 0.2531], ["H", 1.0, 0.3333, 0.2531], ["Er", 0.9451, 0.1141, 0.9334], ["Er", 0.6344, 0.319, 0.6969], ["O", 0.8088, 0.1581, 0.629], ["O", 0.5286, 0.5834, 0.7691], ["Er", 0.004, 0.8038, 0.9372], ["O", 0.2519, 0.1179, 0.6277], ["O", 0.7673, 0.424, 0.7335], ["O", 0.1402, 0.32, 0.7901], ["Er", 0.2137, 0.4598, 0.9305], ["Er", 0.9915, 0.2946, 0.6563], ["Er", 0.784, 0.6924, 0.8821], ["O", 0.5748, 0.9106, 0.7521], ["Er", 0.282, 0.1162, 0.7166], ["Er", 0.1548, 0.8597, 0.7834], ["Er", 0.7578, 0.5655, 0.7645], ["N", 0.4936, 0.3222, 0.8086], ["N", 0.9764, 0.6138, 0.7795], ["O", 0.0751, 0.492, 0.9035], ["Er", 0.0337, 0.951, 0.647], ["O", 0.6703, 0.1782, 0.7831], ["O", 0.0026, 0.0156, 0.7218], ["O", 0.5181, 0.2431, 0.8837], ["N", 0.1918, 0.9106, 0.7406], ["O", 0.2626, 0.1231, 0.8582], ["Er", 0.013, 0.5157, 0.7388], ["O", 0.8511, 0.3503, 0.8339], ["O", 0.2182, 0.9876, 0.9189], ["O", 0.3351, 0.1887, 0.9598], ["Si", 0.1086, 0.644, 0.8875], ["N", 0.3616, 0.4548, 0.8442], ["Si", 0.6852, 0.5089, 0.95], ["O", 0.9947, 0.6845, 0.9011], ["Er", 0.3288, 0.6314, 0.6911], ["O", 0.985, 0.4781, 0.6305], ["O", 0.7778, 0.6826, 0.8045], ["N", 0.2664, 0.6131, 0.735], ["O", 0.2072, 0.423, 0.6746], ["N", 0.3582, 0.6633, 0.9536], ["O", 0.9523, 0.8074, 0.8517], ["Er", 0.6237, 0.7558, 0.7344], ["O", 0.865, 0.8321, 0.6809], ["Er", 0.4767, 0.1659, 0.7749], ["Er", 0.5578, 0.5451, 0.8174], ["Er", 0.4091, 0.6583, 0.867], ["N", 0.4225, 0.8728, 0.6846], ["N", 0.2814, 0.7653, 0.8889], ["O", 0.7074, 0.5216, 0.8509], ["Er", 0.5887, 0.9558, 0.7987], ["O", 0.8296, 0.6401, 0.9636], ["O", 0.5042, 0.0232, 0.9603], ["Er", 0.7164, 0.133, 0.7343], ["Er", 0.8834, 0.9123, 0.8158], ["N", 0.4973, 0.1343, 0.7293], ["O", 0.8032, 0.7316, 0.7382], ["Er", 0.5531, 0.6769, 0.9325], ["O", 0.6541, 0.8287, 0.633], ["O", 0.2637, 0.2607, 0.744], ["O", 0.5357, 0.9952, 0.9048], ["Er", 0.0078, 0.3553, 0.8654], ["Er", 0.9114, 0.6036, 0.8271], ["Er", 0.3944, 0.0187, 0.8751], ["Er", 0.3041, 0.46, 0.7596], ["O", 0.3821, 0.9481, 0.7875], ["O", 0.9352, 0.2912, 0.7481], ["O", 0.7325, 0.5077, 0.6685], ["N", 0.2208, 0.39, 0.8559], ["O", 0.5038, 0.021, 0.6293], ["N", 0.9849, 0.1002, 0.668], ["Si", 0.209, 0.1111, 0.9376], ["Er", 0.6646, 0.1697, 0.9317], ["O", 0.8366, 0.1707, 0.9008], ["O", 0.5497, 0.5144, 0.9628], ["O", 0.7497, 0.9674, 0.7053], ["O", 0.0578, 0.5807, 0.8558], ["O", 0.4071, 0.2225, 0.6784], ["Si", 0.9019, 0.9917, 0.6946], ["Er", 0.043, 0.1245, 0.763], ["O", 0.9012, 0.042, 0.8547], ["O", 0.3974, 0.5214, 0.9055], ["O", 0.9061, 0.8964, 0.9104], ["O", 0.1409, 0.3038, 0.6249], ["Er", 0.6895, 0.9851, 0.8716], ["N", 0.1688, 0.2023, 0.9138], ["Er", 0.6273, 0.2914, 0.8422], ["O", 0.1497, 0.9475, 0.6815], ["Er", 0.3369, 0.9796, 0.6589], ["O", 0.861, 0.7241, 0.6288], ["O", 0.565, 0.8003, 0.8348], ["O", 0.0592, 0.0155, 0.9589], ["Er", 0.3467, 0.851, 0.935], ["O", 0.566, 0.0613, 0.8459], ["Er", 0.0544, 0.0089, 0.876], ["Er", 0.363, 0.3238, 0.8842], ["O", 0.8108, 0.1575, 0.96], ["O", 0.1067, 0.3077, 0.962], ["Er", 0.2495, 0.2368, 0.8197], ["O", 0.0203, 0.6263, 0.6983], ["N", 0.8298, 0.0453, 0.7896], ["O", 0.1507, 0.8212, 0.631], ["O", 0.532, 0.6451, 0.6949], ["Er", 0.3058, 0.3203, 0.6537], ["Er", 0.3781, 0.8823, 0.7328], ["Er", 0.9474, 0.613, 0.6563], ["O", 0.6213, 0.7678, 0.8897], ["Er", 0.0017, 0.8042, 0.7157], ["O", 0.6845, 0.5574, 0.9182], ["Er", 0.6635, 0.6572, 0.6594], ["Er", 0.8947, 0.2664, 0.7935], ["N", 0.099, 0.022, 0.7974], ["Er", 0.6472, 0.0006, 0.6615], ["O", 0.4848, 0.4915, 0.631], ["O", 0.6804, 0.3625, 0.9584], ["O", 0.7388, 0.2032, 0.6868], ["O", 0.1657, 0.8013, 0.9619]]}, "definitions": "The barrier for holes is the channel's valence edge less the insulator's, and that for electrons is the insulator's conduction edge less the channel's. By our own rule, the glass's valence edge passes over one filled level for every 20 anions, which in oxides usually puts it 0.2 to 0.7 eV under the highest, and with nitrogen can put it further. Its conduction edge passes over up to as many empty levels that are spread over fewer than ten atoms.", "run_times": ["r²SCAN and HSE06 on the channel's crystal in our DFT code (4 atoms): 11 s on 16 vCPUs (Intel Xeon).", "melt, quench and vibrations of the glass with PET-MAD, 6 runs (101 atoms): 1,414 to 2,026 s each on 4 vCPUs (AMD EPYC).", "r²SCAN relaxation of the glass in our DFT code, 6 runs (101 atoms): 133 to 715 s each on 16 vCPUs (AMD EPYC, Intel Xeon).", "levels of the glass in our DFT code, once with HSE06 and twice with dielectric-dependent PBE0, 6 runs (101 atoms): 257 to 422 s each on 16 vCPUs (AMD EPYC, Intel Xeon).", "melt and quench of the insulator on the channel with PET-MAD, 10 runs (282 atoms): 724 to 2,826 s each on 16 vCPUs (AMD EPYC, Intel Xeon).", "r²SCAN relaxation of the stack in our DFT code, 10 runs (372 atoms): 563 to 1,812 s each on 16 vCPUs (AMD EPYC, Intel Xeon)."]}